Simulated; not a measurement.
{"formula": "Cs4RbH5", "space_group": "R-3m", "property": "Bader charges", "method": {"name": "r²SCAN+rVV10, with Bader's analysis of the density", "program": "our DFT code", "known_error": "In our tests on over 100 crystals, our DFT code's and VASP's mean charges of an element differed by 0.01 e in the median, and by about 0.3 e at most, in perchlorates, where our DFT code's match a calculation with all the electrons."}, "notes": ["A Bader charge is not an oxidation state: in a salt it's usually smaller, and in an alloy it also counts how the atoms share the space.", "Our own script averages the atoms' charges, and gives any maximum of the density on a bond between two like atoms of a non-metal or metalloid to those atoms.", "The remaining notes are on the crystal's structure and ground state.", "The gap in r²SCAN+rVV10 is typically 20 to 30% too narrow, by our tests."], "values": {"mean_charges_e": {"Cs": 0.76, "Rb": 0.78, "H": -0.76}, "mean_basin_volumes_Å3": {"Cs": 42.0, "Rb": 32.4, "H": 20.0}}, "structure": {"cell": {"a": 4.389, "c": 54.07}, "sites": [["Cs", "6c", 0, 0, 0.2006], ["Cs", "6c", 0, 0, 0.3981], ["Rb", "3a", 0, 0, 0], ["H", "3b", 0, 0, 0.5], ["H", "6c", 0, 0, 0.0987], ["H", "6c", 0, 0, 0.303]], "relaxed_in": "r²SCAN+rVV10", "starting_structure": "a calculated one from the Alexandria database"}, "ground_state": {"method": "r²SCAN+rVV10", "program": "our DFT code", "energy_above_hull_meV_per_atom": 8, "magnetic_order": "none"}, "run_times": {"this_property": ["Our DFT code, r²SCAN+rVV10 single point with Bader charges (10 atoms, 169 k-points): 36 s on 4 vCPUs (Intel Xeon)."]}}